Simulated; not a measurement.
{"material": "amorphous SiO₂/largely crystalline HfO₂ with an oxide layer of 50% In and 50% Mo", "family": "dipole layers between amorphous silica and largely crystalline hafnia", "design": {"dopant": "Mo", "codopant": "In", "share": 50}, "added_cations_1e14_per_cm2": {"In": 3.63, "Mo": 3.63}, "method": "Learned potentials made this structure. NEP89 quenched the two films, and PET-MAD relaxed them, and then, with every mass set to 25 u, melted the middle of the stack at 5000 K, held it at 3200 K for 4.5 ps, cooled it to 1400 K in 9 ps and then to 100 K, and relaxed it. r²SCAN at 500 eV (PAW, Γ point, dipole correction) then relaxed it for up to 12 steps, towards 0.12 eV/Å. Atoms tagged 0 stayed where the potentials put them, and those tagged 2 moved as one body. The undoped stacks' and crystalline oxides' values were calculated beforehand in the DFT code, with the same PAW files. A threshold shift is the vacuum step of a blank, which is the same stack with a layer of HfO₂, less this stack's.", "check_against_measurements": "This method missed its check: for six elements, differences between mean shifts were 0.32 V off, where 0.25 was allowed and predicting no change gives 0.44. That supports a large change's direction, and not its size. The other quantities are unchecked. No measured shift was compared for In. No measured shift was compared for Mo.", "limits": "There is no silicon channel, gate metal or fixed charge, and the layer was put at the interface by hand. The potentials have no explicit long-range electrostatics. PET-MAD's energies favour large dipoles more than r²SCAN's do, so it probably exaggerates differences between layers. The slab's free faces can set its gap. The melt's height is fixed by an assumed volume for each oxide, which the added thickness mostly repeats.", "note": "This is one small glass. Its step scatters from glass to glass by 0.6 to 1.2 V, depending on the layer, so only the mean of many is a prediction. A state's shares are as the DFT code divides it among the atoms, and another division would give other shares.", "zero_of_the_shifts": "The blank only adds HfO₂ to HfO₂, which should shift nothing, yet its vacuum step lies 0.26 ± 0.05 V from that of the stack with no layer, for an unknown cause. So the zero of these shifts is unsure by about that much, and those from the blank were mostly more negative than the measured ones. This layer's mean shift is negative from the blank and positive from the stack with no layer, so the calculation doesn't show which way it moves a threshold.", "threshold_shift_of_all_cells_V": {"mean": -0.236, "standard_error": 0.079, "cells": 126, "mean_from_the_stack_with_no_layer": 0.022}, "r2SCAN": {"vacuum_step_hafnia_less_silica_eV": -1.698, "slab_gap_eV": 1.623, "highest_filled_state_shares": {"O": 0.95, "Si": 0.0, "Hf": 0.05, "Mo": 0.0, "In": 0.0}, "lowest_empty_state_shares": {"O": 0.35, "Si": 0.0, "Hf": 0.03, "Mo": 0.6, "In": 0.02}, "threshold_shift_V": 0.682, "largest_force_left_eV_per_angstrom": 0.493, "dopants": {"In": {"effective_coordination_number": 4.5, "oxygen_bond_angstrom": 2.11, "share_of_its_oxygens_on_Si": 0.25, "share_of_its_oxygens_on_Hf": 0.62}, "Mo": {"effective_coordination_number": 4.34, "oxygen_bond_angstrom": 1.828, "share_of_its_oxygens_on_Si": 0.15, "share_of_its_oxygens_on_Hf": 0.6}}, "Si_O_Si_bridges": 45, "oxygens_on_one_Si": 6, "O_O_bonds": 0}, "structure_from_the_learned_potentials": {"cell_angstrom": [10.5, 10.5, 30.0], "elements": "O Si O O O Si Si Si Si O O Si O O O O Si O O O O O O Si O Si O O O O O Si O O O O Si O O Si O O Si O Si Si O O O Si Si Si Si O Si Si O Si O O O Si Si O O O O O O O O O O Hf O O O Hf Hf Hf O O O Hf O O O O Hf Hf Hf Hf O Hf Hf O O O O O Hf Hf O O O Hf Hf Hf O O O O O O O Hf O O O O O O O Hf O O Hf Hf Hf O O Hf O O O O Hf O O O O O O Hf O O Mo O O O O In O In Mo O O O In O O O Mo O O O O Mo O In", "tags": "10011101111111000001100011010111011110101011100001010001110100000111000122221112212121111111212211222121222122221112111221121212211122112211221211111111111111111111111111", "positions_angstrom": [[1.291, 0.868, 11.017], [4.524, 10.298, 5.935], [1.972, 4.996, 6.481], [3.43, 0.09, 9.94], [2.064, 4.806, 10.962], [4.504, 1.657, 13.621], [3.104, 3.962, 7.051], [10.032, 6.958, 12.602], [5.674, 8.74, 11.284], [1.086, 8.923, 9.879], [8.784, 5.981, 12.913], [0.933, 9.799, 11.233], [3.334, 1.264, 12.504], [7.15, 2.72, 10.421], [4.598, 0.019, 7.573], [3.506, 0.895, 5.272], [0.924, 6.164, 6.946], [7.426, 4.479, 6.328], [9.435, 8.549, 8.645], [0.968, 6.287, 12.868], [7.27, 9.067, 11.524], [1.912, 10.171, 6.877], [0.801, 6.593, 8.515], [9.848, 1.529, 6.279], [9.877, 8.076, 13.751], [7.615, 5.058, 12.378], [3.828, 8.836, 5.711], [8.09, 0.972, 12.254], [4.62, 3.964, 6.384], [3.525, 5.752, 12.929], [4.657, 4.747, 10.828], [0.07, 7.709, 9.495], [3.237, 8.404, 8.229], [5.799, 1.951, 12.707], [4.35, 0.294, 14.607], [9.622, 4.514, 18.832], [2.87, 1.24, 10.922], [7.57, 10.186, 7.528], [7.971, 3.522, 12.745], [2.565, 8.672, 6.755], [9.92, 9.735, 11.787], [9.697, 3.078, 6.686], [7.225, 2.296, 12.013], [6.14, 5.315, 13.005], [4.9, 5.772, 12.079], [2.15, 1.126, 6.155], [9.974, 0.565, 7.592], [9.91, 5.659, 6.562], [6.497, 2.114, 6.915], [3.312, 4.214, 10.098], [7.138, 0.727, 6.345], [8.434, 10.192, 11.36], [8.919, 4.444, 7.034], [8.658, 4.427, 8.652], [4.135, 9.626, 8.858], [7.332, 4.14, 9.599], [5.392, 9.061, 9.707], [2.041, 5.142, 12.574], [6.092, 4.233, 8.53], [3.24, 2.611, 10.209], [2.488, 2.455, 7.051], [8.942, 10.105, 8.41], [6.124, 3.7, 6.987], [1.508, 7.546, 6.272], [8.492, 1.073, 5.5], [7.463, 5.255, 10.758], [8.577, 0.22, 9.839], [10.009, 7.163, 10.934], [3.309, 4.565, 8.516], [6.03, 0.002, 5.399], [0.724, 1.404, 5.422], [4.261, 2.86, 14.623], [3.68, 2.729, 22.91], [5.43, 3.845, 23.192], [0.183, 5.256, 22.71], [5.423, 5.216, 24.66], [0.049, 9.857, 19.015], [7.249, 0.305, 20.628], [7.177, 5.552, 20.594], [7.183, 1.262, 24.301], [7.18, 0.006, 22.719], [8.944, 1.534, 20.714], [1.929, 10.466, 24.673], [5.48, 2.95, 19.522], [7.177, 7.98, 22.902], [5.572, 9.355, 20.964], [3.87, 9.682, 19.059], [1.872, 2.751, 17.067], [1.913, 8.789, 18.866], [3.735, 0.401, 20.646], [0.268, 5.63, 20.564], [2.229, 3.037, 19.204], [3.668, 5.256, 22.71], [7.667, 0.636, 17.231], [8.933, 3.844, 23.194], [8.926, 5.219, 24.661], [1.926, 9.499, 20.864], [5.576, 4.08, 21.136], [8.935, 10.467, 24.671], [5.43, 10.467, 24.674], [5.427, 9.097, 23.201], [3.44, 5.683, 20.608], [3.677, 0.005, 22.717], [1.703, 3.888, 13.512], [0.182, 2.729, 22.912], [3.673, 6.507, 24.295], [1.93, 3.847, 23.198], [0.261, 0.52, 20.665], [0.182, 0.007, 22.713], [0.176, 7.981, 22.905], [5.434, 2.409, 24.721], [1.922, 7.66, 24.725], [8.863, 4.096, 21.079], [1.82, 6.665, 21.159], [7.156, 1.764, 19.094], [3.681, 1.26, 24.301], [7.27, 9.52, 15.891], [5.354, 6.559, 20.695], [8.918, 6.679, 20.648], [1.933, 2.409, 24.728], [5.428, 7.657, 24.723], [3.356, 7.22, 19.113], [7.127, 4.195, 19.08], [7.175, 6.51, 24.29], [8.934, 2.274, 17.505], [7.173, 5.255, 22.706], [5.203, 8.098, 19.355], [8.928, 9.097, 23.197], [0.182, 1.258, 24.301], [5.358, 8.535, 17.341], [0.373, 7.243, 19.072], [9.045, 8.232, 19.291], [7.184, 2.73, 22.907], [8.923, 7.659, 24.722], [6.874, 6.723, 15.685], [1.898, 4.098, 21.02], [1.926, 9.097, 23.198], [3.676, 7.98, 22.911], [1.485, 5.047, 18.821], [3.847, 1.763, 18.977], [1.927, 5.217, 24.672], [8.931, 2.41, 24.728], [8.886, 9.429, 21.036], [0.176, 6.511, 24.295], [1.784, 9.994, 14.674], [5.325, 7.182, 11.456], [8.86, 3.022, 19.262], [2.657, 5.476, 16.366], [7.09, 7.251, 18.848], [3.586, 8.035, 14.439], [8.951, 7.971, 17.202], [0.029, 8.934, 15.421], [3.909, 4.273, 19.151], [0.503, 1.199, 17.204], [1.253, 6.084, 17.25], [2.056, 1.523, 20.742], [2.006, 9.102, 12.238], [10.439, 5.486, 16.403], [2.561, 3.652, 15.31], [5.844, 1.189, 16.901], [2.141, 10.342, 17.442], [9.6, 0.112, 16.232], [3.201, 9.459, 13.653], [0.264, 2.159, 19.22], [5.486, 1.425, 20.928], [1.355, 7.911, 16.863], [7.581, 9.814, 18.783], [7.112, 7.97, 16.769], [4.714, 9.492, 12.344], [4.152, 0.116, 16.966]]}, "structure_after_r2SCAN": {"cell_angstrom": [10.5, 10.5, 30.0], "elements": "O Si O O O Si Si Si Si O O Si O O O O Si O O O O O O Si O Si O O O O O Si O O O O Si O O Si O O Si O Si Si O O O Si Si Si Si O Si Si O Si O O O Si Si O O O O O O O O O O Hf O O O Hf Hf Hf O O O Hf O O O O Hf Hf Hf Hf O Hf Hf O O O O O Hf Hf O O O Hf Hf Hf O O O O O O O Hf O O O O O O O Hf O O Hf Hf Hf O O Hf O O O O Hf O O O O O O Hf O O Mo O O O O In O In Mo O O O In O O O Mo O O O O Mo O In", "tags": "10011101111111000001100011010111011110101011100001010001110100000111000122221112212121111111212211222121222122221112111221121212211122112211221211111111111111111111111111", "positions_angstrom": [[1.314, 0.927, 10.947], [4.524, 10.298, 5.935], [1.972, 4.996, 6.481], [3.453, 0.096, 9.934], [2.099, 4.836, 10.888], [4.62, 1.651, 13.467], [3.104, 3.962, 7.051], [10.098, 6.977, 12.55], [5.736, 8.741, 11.223], [1.095, 8.965, 9.812], [8.885, 5.952, 12.852], [0.965, 9.853, 11.153], [3.375, 1.305, 12.441], [7.267, 2.711, 10.346], [4.598, 0.019, 7.573], [3.506, 0.895, 5.272], [0.924, 6.164, 6.946], [7.426, 4.479, 6.328], [9.435, 8.549, 8.645], [1.057, 6.334, 12.79], [7.331, 9.031, 11.479], [1.912, 10.171, 6.877], [0.801, 6.593, 8.515], [9.848, 1.529, 6.279], [9.969, 8.123, 13.655], [7.676, 5.061, 12.36], [3.828, 8.836, 5.711], [8.093, 0.954, 12.256], [4.62, 3.964, 6.384], [3.583, 5.635, 12.947], [4.7, 4.773, 10.812], [0.089, 7.73, 9.466], [3.237, 8.404, 8.229], [5.813, 2.042, 12.479], [4.583, 0.284, 14.423], [10.224, 4.852, 18.367], [2.897, 1.272, 10.87], [7.57, 10.186, 7.528], [8.025, 3.516, 12.704], [2.565, 8.672, 6.755], [9.974, 9.785, 11.752], [9.697, 3.078, 6.686], [7.3, 2.304, 11.926], [6.202, 5.324, 13.005], [4.96, 5.772, 12.074], [2.15, 1.126, 6.155], [9.974, 0.565, 7.592], [9.91, 5.659, 6.562], [6.497, 2.114, 6.915], [3.366, 4.227, 10.075], [7.138, 0.727, 6.345], [8.47, 10.189, 11.346], [8.919, 4.444, 7.034], [8.658, 4.427, 8.652], [4.135, 9.626, 8.858], [7.346, 4.151, 9.575], [5.413, 9.024, 9.657], [2.047, 5.137, 12.482], [6.092, 4.233, 8.53], [3.314, 2.63, 10.177], [2.488, 2.455, 7.051], [8.942, 10.105, 8.41], [6.124, 3.7, 6.987], [1.508, 7.546, 6.272], [8.492, 1.073, 5.5], [7.45, 5.257, 10.75], [8.587, 0.233, 9.835], [10.043, 7.187, 10.9], [3.309, 4.565, 8.516], [6.03, 0.002, 5.399], [0.724, 1.404, 5.422], [4.432, 2.752, 14.614], [4.269, 3.124, 22.428], [6.019, 4.24, 22.709], [0.772, 5.651, 22.227], [6.012, 5.611, 24.178], [0.587, 10.158, 18.608], [7.789, 0.658, 20.145], [7.777, 5.944, 20.109], [7.772, 1.658, 23.819], [7.77, 0.401, 22.237], [9.498, 1.92, 20.204], [2.518, 10.861, 24.191], [6.063, 3.343, 19.064], [7.766, 8.375, 22.42], [6.112, 9.746, 20.495], [4.515, 10.056, 18.464], [2.421, 3.112, 16.673], [2.498, 9.193, 18.382], [4.332, 0.734, 20.133], [0.855, 5.988, 20.115], [2.78, 3.396, 18.764], [4.257, 5.651, 22.228], [8.151, 0.934, 16.767], [9.523, 4.239, 22.712], [9.516, 5.614, 24.179], [2.551, 9.886, 20.376], [6.213, 4.471, 20.654], [9.524, 10.862, 24.189], [6.02, 10.862, 24.192], [6.017, 9.492, 22.719], [4.005, 6.079, 20.138], [4.266, 0.4, 22.235], [1.759, 3.886, 13.44], [0.772, 3.124, 22.43], [4.263, 6.902, 23.813], [2.52, 4.242, 22.716], [0.838, 0.9, 20.175], [0.771, 0.402, 22.231], [0.765, 8.376, 22.423], [6.023, 2.804, 24.238], [2.512, 8.055, 24.242], [9.439, 4.458, 20.593], [2.391, 7.038, 20.719], [7.689, 2.086, 18.6], [4.271, 1.655, 23.819], [7.784, 9.734, 15.49], [5.92, 6.939, 20.226], [9.538, 7.046, 20.254], [2.522, 2.804, 24.246], [6.017, 8.052, 24.241], [3.916, 7.616, 18.678], [7.732, 4.539, 18.586], [7.764, 6.905, 23.808], [9.445, 2.652, 17.048], [7.762, 5.65, 22.223], [5.798, 8.44, 18.866], [9.517, 9.492, 22.715], [0.771, 1.653, 23.819], [5.952, 8.336, 16.875], [0.961, 7.573, 18.617], [9.623, 8.567, 18.872], [7.773, 3.125, 22.425], [9.513, 8.054, 24.24], [7.577, 6.918, 15.164], [2.46, 4.464, 20.569], [2.515, 9.492, 22.716], [4.265, 8.375, 22.429], [2.087, 5.406, 18.408], [4.44, 2.142, 18.453], [2.516, 5.612, 24.189], [9.521, 2.805, 24.246], [9.431, 9.82, 20.573], [0.765, 6.906, 23.812], [1.981, 10.217, 14.503], [5.313, 7.215, 11.506], [9.409, 3.381, 18.775], [3.324, 5.9, 16.061], [7.741, 7.522, 18.494], [3.602, 8.025, 14.216], [9.537, 8.258, 16.797], [0.239, 9.135, 15.196], [4.48, 4.624, 18.732], [0.982, 1.632, 16.638], [1.863, 6.502, 16.877], [2.66, 1.884, 20.25], [2.066, 9.154, 12.13], [11.104, 5.87, 15.967], [3.035, 4.175, 14.971], [6.401, 1.538, 16.324], [2.588, 10.86, 17.134], [10.024, 0.494, 15.831], [3.311, 9.499, 13.495], [0.816, 2.504, 18.741], [6.036, 1.815, 20.453], [1.922, 8.314, 16.48], [8.025, 10.096, 18.337], [7.666, 8.14, 16.293], [4.803, 9.599, 12.214], [4.462, 1.03, 16.55]]}, "run_times": ["melt and quench of 2 cells with the learned potential PET-MAD, 64 runs (170 atoms): 1,964 to 9,350 s each on 4 vCPUs (AMD EPYC, Intel Xeon).", "r²SCAN relaxation, 128 runs (170 atoms): 116 to 1,309 s each on 16 vCPUs (AMD EPYC, Intel Xeon).", "HSE06 single point, 4 runs (170 atoms): 805 to 995 s each on 16 vCPUs (Intel Xeon)."]}